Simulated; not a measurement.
{"formula": "Sc2GeTe", "space_group": "P6_3/mmc", "property": "band gap", "method": {"name": "HSE06, without phonons or spin–orbit coupling, but for the values that name the coupling", "program": "dft", "known_error": "In our tests HSE06 closed several narrow gaps, of up to 0.3 eV, and an optical one of 0.75 eV. A zero can also be false where the real crystal has a lower symmetry."}, "notes": ["The calculation keeps the crystal's symmetry, so it could miss a gap that needs orbitals or charges to order, or atoms to pair."], "caution": "The crystal's structure or ground state is in some doubt; see the notes after the results.", "values": {"band_gap_eV": 0.0, "band_gap_with_spin_orbit_eV": 0.0}, "structure": {"cell": {"a": 4.018, "c": 13.396}, "sites": [["Sc", "4f", "1/3", "2/3", 0.6078], ["Ge", "2a", 0, 0, 0], ["Te", "2c", "1/3", "2/3", 0.25]], "relaxed_in": "r²SCAN", "starting_structure": "a guess, made by putting other elements into another crystal's structure, and relaxing or resizing it with learned potentials"}, "ground_state": {"method": "r²SCAN", "program": "dft", "energy_above_hull_meV_per_atom": 0, "band_gap_eV": 0.0, "band_gap_with_spin_orbit_eV": 0.0, "magnetic_order": "none"}, "notes_on_the_results": {"notes": ["When HSE06 is made self-consistent with spin–orbit coupling, there is still no gap.", "The remaining notes are on the crystal's structure and ground state.", "Learned potentials relaxed some other structures of this formula and put them higher, and DFT didn't calculate them, so one may still be lower."]}, "run_times": {"this_property": ["HSE06 single point with band energies (8 atoms, 98 k-points, bands at 1 k-point): 21 s on 16 vCPUs (AMD EPYC).", "r²SCAN+SOC single point with band energies (8 atoms, 192 k-points, with a search for the band edges over many further k-points): 11 s on 16 vCPUs (AMD EPYC).", "HSE06+SOC single point with band energies (8 atoms, 98 k-points, bands at 1 k-point): 3.3 min on 32 vCPUs (AMD EPYC).", "Together these used 1.9 vCPU-hours."]}}